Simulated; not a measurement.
{"formula": "Ag2CdZn3Ga2S8", "space_group": "P1", "property": "Seebeck coefficient against doping and temperature", "of": {"carriers": "electrons"}, "method": {"name": "Boltzmann equation at a constant relaxation time, on r²SCAN's bands with spin–orbit coupling", "program": "The DFT code and BoltzTraP2 26.3.1"}, "notes": ["BoltzTraP2 interpolated the bands from 227 k-points that symmetry leaves distinct, and misses further points near the edges by about 1 meV.", "Each mass is that of one parabolic band with as many electrons and the same conductivity or Seebeck coefficient.", "The values without an axis are for grains of all orientations side by side. In so low a symmetry the axes are the conductivity's principal ones, which are found anew at each doping and temperature.", "While one sign of carrier conducts, the coefficient depends on how the relaxation time changes with energy, and not on its length. The second set of values has scattering in proportion to the density of states, which in doped crystals missed measurements by more, nearly always falling short, and sometimes had the wrong sign.", "The highest power factor is sought among the dopings of 10¹⁷ to 10²¹ per cm³ that give the coefficient the carriers' own sign, and leave the Fermi level within 0.5 eV of the gap.", "Doping only moves the Fermi level in the static crystal's bands, which is crude at 10²¹ per cm³. Phonon drag and polarons are left out, and whether the crystal can be so doped or so heated isn't calculated.", "The remaining notes are on the crystal's structure and ground state.", "r²SCAN puts Cu's and Ag's filled d levels too high, so such a compound's gap is typically 0.6 to 1.1 eV too narrow, and can close."], "caution": "Some of these results are doubtful; see the notes after them.", "values": {"net_doping_per_cm3": [1e+18, 1e+19, 1e+20, 1e+21], "seebeck_coefficient_microvolt_per_K": {"300 K": [-282, -112, -30, null], "600 K": [-372, -186, -59, null], "900 K": [-428, -236, -87, null]}, "seebeck_coefficient_with_scattering_by_density_of_states_microvolt_per_K": {"300 K": [-232, -76, -11, null], "600 K": [-318, -137, -24, null], "900 K": [-370, -181, -40, null]}, "seebeck_coefficient_by_axis_microvolt_per_K": {"best conducting": {"300 K": [-282, -113, -30, null], "600 K": [-372, -186, -59, null], "900 K": [-428, -236, -87, null]}, "second": {"300 K": [-281, -112, -30, null], "600 K": [-372, -186, -59, null], "900 K": [-428, -236, -87, null]}, "third": {"300 K": [-282, -112, -30, null], "600 K": [-372, -186, -59, null], "900 K": [-427, -236, -86, null]}}, "conductivity_over_relaxation_time_1e18_per_ohm_m_s": {"300 K": [0.14, 1.4, 11, null], "600 K": [0.13, 1.3, 11, null], "900 K": [0.13, 1.2, 10, null]}, "conductivity_over_relaxation_time_by_axis_1e18_per_ohm_m_s": {"best conducting": {"300 K": [0.16, 1.5, 12, null], "600 K": [0.15, 1.4, 12, null], "900 K": [0.14, 1.3, 11, null]}, "second": {"300 K": [0.14, 1.3, 10, null], "600 K": [0.13, 1.2, 10, null], "900 K": [0.12, 1.2, 9.8, null]}, "third": {"300 K": [0.14, 1.3, 10, null], "600 K": [0.13, 1.2, 10, null], "900 K": [0.12, 1.2, 9.7, null]}}, "fermi_level_above_the_conduction_band_bottom_eV": {"300 K": [-0.02, 0.08, 0.35, null], "600 K": [-0.09, 0.05, 0.34, null], "900 K": [-0.19, 0.01, 0.33, null]}, "conductivity_mass_in_electron_masses": {"300 K": [0.2, 0.21, 0.26, null], "600 K": [0.21, 0.22, 0.27, null], "900 K": [0.22, 0.23, 0.27, null]}, "seebeck_mass_in_electron_masses": {"300 K": [0.19, 0.19, 0.21, null], "600 K": [0.19, 0.2, 0.22, null], "900 K": [0.2, 0.2, 0.22, null]}, "highest_power_factor_over_relaxation_time_1e10_W_per_m_K2_s": {"300 K": 1.8, "600 K": 4.8, "900 K": 8.5}, "doping_at_that_power_factor_per_cm3": {"300 K": 7e+18, "600 K": 2e+19, "900 K": 4e+19}, "seebeck_coefficient_at_that_power_factor_microvolt_per_K": {"300 K": -134, "600 K": -133, "900 K": -137}, "gap_of_these_bands_eV": 2.0}, "structure": {"cell": {"a": 6.421, "b": 6.683, "c": 7.917, "alpha": 90.15, "beta": 90.03, "gamma": 89.86}, "sites": [["Ag", "1a", 0, 0, 0], ["Ag", "1a", 0.4882, 0.3203, 0.515], ["Cd", "1a", 0.9903, 0.4999, 0.2605], ["Zn", "1a", 0.4889, 0.8412, 0.2557], ["Zn", "1a", 0.4868, 0.833, 0.7584], ["Zn", "1a", 0.9888, 0.4995, 0.7581], ["Ga", "1a", 0.4896, 0.3445, 1.0032], ["Ga", "1a", 0.985, 0.9879, 0.5137], ["S", "1a", 0.3424, 0.9647, 0.5087], ["S", "1a", 0.3532, 0.5067, 0.775], ["S", "1a", 0.3851, 0.5047, 0.2431], ["S", "1a", 0.3915, 0.0129, 0.0058], ["S", "1a", 0.8438, 0.3524, 0.9934], ["S", "1a", 0.8523, 0.8547, 0.2726], ["S", "1a", 0.8528, 0.823, 0.7412], ["S", "1a", 0.8839, 0.3138, 0.5241]], "relaxed_in": "r²SCAN", "starting_structure": "a calculated one from the Materials Project"}, "ground_state": {"method": "r²SCAN", "program": "dft", "energy_above_hull_meV_per_atom": 8, "magnetic_order": "none"}, "notes_on_the_results": {"notes": ["The bands have a gap of 2.00 eV, against a gap of 2.00 eV without spin–orbit coupling.", "Within 0.3 eV of their bottom, the conduction bands have minima at Γ (one valley).", "A null Seebeck coefficient at one doping is where the Fermi level would lie over 0.5 eV beyond the gap, which wasn't calculated."], "on_the_method": {"known_error": "In our only tests with gaps over 1 eV in r²SCAN, on three oxides and TiCoSb, whose gaps reach 2.2 eV, it fell short of all 14 measured coefficients, typically by a third."}}, "run_times": {"this_property": ["r²SCAN+SOC single point with band energies, 4 runs (16 atoms, 36 k-points): from 44 s (bands at 7 k-points) to 1.8 min (bands at 104 k-points) on 16 vCPUs (AMD EPYC), summing to 5.7 min.", "BoltzTraP2, band interpolation and Boltzmann transport (16 atoms, 18 bands, 227 irreducible k-points): 38 s on 4 vCPUs (AMD EPYC).", "BoltzTraP2, band interpolation and search for valleys (16 atoms, 18 bands, 227 irreducible k-points): 23 s on 4 vCPUs (AMD EPYC).", "Together these used 95 vCPU-minutes."]}}